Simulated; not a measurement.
{"formula": "Cu6Zn3As4S12", "space_group": "R3", "property": "point defect", "of": {"defect": "interstitial H"}, "method": {"name": "r²SCAN supercell at one k-point, searched from several starting structures in PBEsol, corrected for its size, and set against HSE06's band edges", "program": "VASP 6.6.1, with our DFT code for the band edges and the permittivity, and pydefect 0.10.1 for the correction", "known_error": "Hydrogen's levels were 0.07 eV from measured ones on average in eight semiconductors; formation energies were 0.5 eV off for Schottky and Frenkel pairs, nearly all in halides, and a like calculation of neutral oxygen vacancies was 0.8 eV off."}, "notes": ["Charges from +1 to −1 were calculated, in a supercell of 50 atoms whose images lie 9.9 Å apart. There, at one mean-value k-point, away from Γ, VASP relaxed twelve defect structures with PBEsol, and then, with r²SCAN, the best at each charge that the defect held. A relaxation stops, often at its first step in the second functional, once it is predicted to gain under 4 meV more in the first or 8 meV in the second, and that gain is counted. One that runs out of steps may have up to 50 meV left. The size correction (after Kumagai and Oba) uses a static permittivity of 12.1 to 12.3 by axis.", "H₂ is taken as no richer than at 1000 K and 1 bar, and all else is at 0 K. Steam and hydrogen's other gaseous compounds are counted only as solids at 0 K, so in a crystal that hydrogen reduces easily the true formation energy is higher.", "Only its likeliest places were calculated, so a lower one may have been missed. Only the nearest neighbours are listed, so longer bonds may be left out.", "The remaining notes are on the crystal's structure and ground state.", "r²SCAN puts Cu's and Ag's filled d levels too high, so such a compound's gap is typically 0.6 to 1.1 eV too narrow, and can close."], "structure": {"cell": {"a": 13.43, "c": 9.141}, "sites": [["Cu", "9b", 0.037, 0.592, 0], ["Cu", "9b", 0.0526, 0.1674, 0.6776], ["Zn", "9b", 0.1067, 0.3584, 0.9963], ["As", "3a", 0, 0, 0.3121], ["As", "9b", 0.1629, 0.1168, 0.9969], ["S", "9b", 0.0311, 0.5977, 0.7501], ["S", "9b", 0.0453, 0.1694, 0.4274], ["S", "9b", 0.1052, 0.3551, 0.7393], ["S", "9b", 0.1921, 0.1317, 0.7541]], "relaxed_in": "r²SCAN", "starting_structure": "a calculated one from the Materials Cloud three-dimensional crystals database, as copied in the data set Massive Atomic Diversity"}, "values": {"host_band_gap_eV": 1.64, "stable_charges": [1, -1], "transition_levels": [{"charges": "+1/-1", "above_valence_band_eV": 0.64, "below_conduction_band_eV": 1.0}], "formation_energy_with_fermi_level_at_valence_band_top_eV": {"+1": 1.14, "-1": 2.41}, "formation_energy_with_fermi_level_in_mid_gap_eV": 1.59, "growth_for_these_energies": {"favours_the_defect": "most", "chemical_potentials_from_elements_at_0_K_eV": {"H": -0.71}, "in_equilibrium_with": ["H₂ gas at 1000 K and 1 bar"]}}, "ground_state": {"method": "r²SCAN", "program": "our DFT code", "energy_above_hull_meV_per_atom": 32, "magnetic_order": "none"}, "notes_on_the_results": {"notes": ["Aligned by the mean electrostatic potential, HSE06's valence-band top lies 0.55 eV below r²SCAN's, and its conduction-band bottom 0.16 eV above r²SCAN's, whose gap is 0.93 eV with the supercell's settings. Unless it is said below, a deep level stays put while those edges move, so its depth changes by that edge's shift.", "The level (+1/−1) takes more than one electron at once (negative U), and there the charge 0 lies 0.57 eV higher by a hydrogen-like estimate.", "At a charge of +1, it has 1 S at 1.39 Å. At a charge of −1, it has 1 As at 1.63 Å."]}, "run_times": {"this_property": ["Our DFT code, r²SCAN single point (25 atoms, 3×3×3 k-mesh): 21 s on 4 vCPUs (AMD EPYC).", "Our DFT code, HSE06 single point with band energies (25 atoms, 28 k-points, bands at 2 k-points): 4.5 min on 16 vCPUs (AMD EPYC).", "Our DFT code, r²SCAN single point with band energies (25 atoms, 54 k-points, bands at 4 k-points): 17 s on 16 vCPUs (AMD EPYC).", "Our DFT code, r²SCAN DFPT Γ-point phonons, permittivity and Born charges with their ground state (25 atoms, 4×4×4 k-mesh, further k-points of its own for the field's response): 6.5 min on 16 vCPUs (AMD EPYC).", "pydefect, finite-size charge corrections, 12 runs: 2 to 3 s each on 4 vCPUs (AMD EPYC), summing to 28 s.", "Its runs, timed or not, include those on the perfect crystal, and any on an element, but not those behind its hull of competing phases."]}}